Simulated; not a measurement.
{"formula": "La2Ir4PdGe3", "space_group": "P-4m2", "property": "electric field gradients and quadrupole couplings", "method": {"name": "r²SCAN", "program": "our DFT code", "known_error": "These runs use's own PAW data, which differ from the ground state's."}, "notes": ["The gradients are for atoms at rest. Vzz is the tensor's principal value of largest size. A coupling is the size of eQVzz/h, for the isotope's tabulated quadrupole moment Q (Stone, IAEA, INDC(NDS)-0833, 2021). A site's number counts its element's sites in the structure's order.", "Spin–orbit coupling is left out, which can move the gradients at and beside Ir. In our tests it moved some heavy elements' by next to nothing, and Bi's in Bi₂Se₃ by over half."], "caution": "Some of these results are doubtful; see the notes after them.", "structure": {"cell": {"a": 4.211, "c": 10.601}, "sites": [["La", "2g", 0, 0.5, 0.2542], ["Ir", "1a", 0, 0, 0], ["Ir", "1b", 0.5, 0.5, 0], ["Ir", "2g", 0, 0.5, 0.6456], ["Pd", "1c", 0.5, 0.5, 0.5], ["Ge", "1d", 0, 0, 0.5], ["Ge", "2g", 0, 0.5, 0.8754]], "relaxed_in": "r²SCAN", "starting_structure": "a calculated one from the Alexandria database"}, "values": {"sites": {"La": {"Vzz_1e21_V_per_m2": 4.69, "asymmetry": 0.19, "isotope": "139La", "quadrupole_coupling_size_MHz": 23.4, "highest_NQR_line_MHz": 4.99}, "Ir1": {"Vzz_1e21_V_per_m2": 13.0, "asymmetry": 0.0, "Vzz_axis": "along c", "isotope": "191Ir", "quadrupole_coupling_size_MHz": 256, "highest_NQR_line_MHz": 128}, "Ir2": {"Vzz_1e21_V_per_m2": 13.7, "asymmetry": 0.0, "Vzz_axis": "along c", "isotope": "191Ir", "quadrupole_coupling_size_MHz": 270, "highest_NQR_line_MHz": 135}, "Ir3": {"Vzz_1e21_V_per_m2": -16.6, "asymmetry": 0.05, "Vzz_axis": "along c (towards a neighbouring Ge)", "isotope": "191Ir", "quadrupole_coupling_size_MHz": 327, "highest_NQR_line_MHz": 163}, "Pd": {"Vzz_1e21_V_per_m2": -3.12, "asymmetry": 0.0, "isotope": "105Pd", "quadrupole_coupling_size_MHz": 49.8, "highest_NQR_line_MHz": 14.9}, "Ge1": {"Vzz_1e21_V_per_m2": -4.84, "asymmetry": 0.0, "isotope": "73Ge", "quadrupole_coupling_size_MHz": 22.9, "highest_NQR_line_MHz": 3.82}, "Ge2": {"Vzz_1e21_V_per_m2": -5.92, "asymmetry": 0.09, "isotope": "73Ge", "quadrupole_coupling_size_MHz": 28.1, "highest_NQR_line_MHz": 4.67}}}, "ground_state": {"method": "r²SCAN", "program": "our DFT code", "energy_above_hull_meV_per_atom": 54, "magnetic_order": "none"}, "notes_on_the_results": {"notes": ["By Löwdin's projections in our DFT code, Ir1's d orbitals hold 8.08 electrons, and dxy + dx²−y² − (dxz + dyz)/2 − dz² is −0.17, with z along the axis of Vzz; Ir2's d orbitals hold 8.09 electrons, and dxy + dx²−y² − (dxz + dyz)/2 − dz² is −0.20, with z along the axis of Vzz; Ir3's d orbitals hold 8.13 electrons, and dxy + dx²−y² − (dxz + dyz)/2 − dz² is +0.09, with z along the axis of Vzz. These counts move charge from anions to cations, so they compare only between sites with like neighbours, and to about 0.03 electron. A positive imbalance makes Vzz more positive, but uneven p orbitals, which aren't counted, often outweigh it.", "The gradient at Pd is what is left of large parts that cancel. In our repeats of gradients over 0.3 × 10²¹ V/m² that passed our other checks, our DFT code's and VASP's sizes differed by over a quarter at 3 of 36 sites of Pd.", "The gradient at Ir1, Ir2 and Ir3 is less sure than the known error says.", "At La, Pd, Ge1 and Ge2, a coarser mesh of k-points may change the gradient by up to a quarter, or by 0.04 × 10²¹ V/m² where it is small."]}, "run_times": {"this_property": ["Our DFT code, r²SCAN single point with electric field gradients (10 atoms, 2,250 k-points): 3.7 min on 4 vCPUs (Intel Xeon).", "Our DFT code, r²SCAN single point with electric field gradients on a coarser k-mesh as a check (10 atoms, 968 k-points): 2.7 min on 4 vCPUs (Intel Xeon).", "Our DFT code, r²SCAN single point (10 atoms, 486 k-points): 63 s on 4 vCPUs (AMD EPYC).", "Together these used 30 vCPU-minutes."]}}